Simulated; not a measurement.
{"material": "amorphous SiO₂/largely crystalline HfO₂ with an oxide layer of 75% Zr and 25% Ga", "family": "dipole layers between amorphous silica and largely crystalline hafnia", "design": {"dopant": "Ga", "codopant": "Zr", "share": 75}, "added_cations_1e14_per_cm2": {"Ga": 1.81, "Zr": 5.44}, "method": "Learned potentials made this structure. NEP89 quenched the two films, and PET-MAD relaxed them, and then, with every mass set to 25 u, melted the middle of the stack at 5000 K, held it at 3200 K for 4.5 ps, cooled it to 1400 K in 9 ps and then to 100 K, and relaxed it. r²SCAN at 500 eV (PAW, Γ point, dipole correction) then relaxed it for up to 12 steps, towards 0.12 eV/Å. Atoms tagged 0 stayed where the potentials put them, and those tagged 2 moved as one body. The undoped stacks' and crystalline oxides' values were calculated beforehand in the DFT code, with the same PAW files. A threshold shift is the vacuum step of a blank, which is the same stack with a layer of HfO₂, less this stack's.", "check_against_measurements": "This method missed its check: for six elements, differences between mean shifts were 0.32 V off, where 0.25 was allowed and predicting no change gives 0.44. That supports a large change's direction, and not its size. The other quantities are unchecked. No measured shift was compared for Ga. No measured shift was compared for Zr.", "limits": "There is no silicon channel, gate metal or fixed charge, and the layer was put at the interface by hand. The potentials have no explicit long-range electrostatics. PET-MAD's energies favour large dipoles more than r²SCAN's do, so it probably exaggerates differences between layers. The slab's free faces can set its gap. The melt's height is fixed by an assumed volume for each oxide, which the added thickness mostly repeats.", "note": "This is one small glass. Its step scatters from glass to glass by 0.6 to 1.2 V, depending on the layer, so only the mean of many is a prediction. A state's shares are as the DFT code divides it among the atoms, and another division would give other shares.", "zero_of_the_shifts": "The blank only adds HfO₂ to HfO₂, which should shift nothing, yet its vacuum step lies 0.26 ± 0.05 V from that of the stack with no layer, for an unknown cause. So the zero of these shifts is unsure by about that much, and those from the blank were mostly more negative than the measured ones. This layer's mean shift is negative from the blank and positive from the stack with no layer, so the calculation doesn't show which way it moves a threshold.", "threshold_shift_of_all_cells_V": {"mean": -0.152, "standard_error": 0.068, "cells": 128, "mean_from_the_stack_with_no_layer": 0.113}, "r2SCAN": {"vacuum_step_hafnia_less_silica_eV": -0.931, "slab_gap_eV": 4.223, "highest_filled_state_shares": {"O": 0.95, "Si": 0.01, "Hf": 0.01, "Zr": 0.02, "Ga": 0.02}, "lowest_empty_state_shares": {"O": 0.35, "Si": 0.01, "Hf": 0.06, "Zr": 0.55, "Ga": 0.02}, "threshold_shift_V": -0.964, "largest_force_left_eV_per_angstrom": 0.113, "dopants": {"Ga": {"effective_coordination_number": 4.59, "oxygen_bond_angstrom": 1.918, "share_of_its_oxygens_on_Si": 0.44, "share_of_its_oxygens_on_Hf": 0.67}, "Zr": {"effective_coordination_number": 5.06, "oxygen_bond_angstrom": 2.075, "share_of_its_oxygens_on_Si": 0.54, "share_of_its_oxygens_on_Hf": 0.42}}, "Si_O_Si_bridges": 39, "oxygens_on_one_Si": 19, "O_O_bonds": 0}, "structure_from_the_learned_potentials": {"cell_angstrom": [10.5, 10.5, 29.0], "elements": "O O O O Si Si O Si Si Si Si O O Si O O O O Si O O O Si O O O Si Si O Si Si Si Si O O O O Si O O O Si O Si O O O O Si O O O O O O Si Si O Si O O O O O Si O O O O Si O O Hf O O O O O O O O O O O O O O Hf O Hf O Hf O O Hf O O O O O Hf Hf O Hf O O O O O Hf O Hf Hf Hf O Hf O Hf O Hf O O O O O O Hf Hf Hf O Hf O O O Hf Hf Hf O O O O Hf Hf O O O Zr Zr O O O Ga O O Ga O Zr O O O O O Zr O Zr O Zr", "tags": "11100110101111110100100100100100010101110111101110000011010011101010010111211112112221122211221212112121222222211222121212121112221211212112111211111111111111111111111", "positions_angstrom": [[0.186, 1.018, 10.835], [1.673, 7.721, 12.005], [6.588, 8.945, 12.178], [1.158, 9.436, 7.287], [10.282, 9.322, 8.094], [7.281, 2.1, 12.846], [3.378, 9.028, 16.329], [3.871, 9.848, 6.602], [9.856, 4.587, 16.718], [7.702, 5.45, 6.553], [4.056, 0.143, 9.495], [4.67, 8.289, 14.394], [1.896, 2.883, 10.369], [3.495, 9.395, 14.758], [5.446, 10.016, 10.107], [7.716, 5.707, 12.957], [6.388, 6.367, 6.354], [7.967, 0.74, 18.436], [8.786, 3.986, 8.946], [4.925, 8.612, 6.432], [10.327, 4.253, 9.318], [4.45, 1.598, 8.923], [5.206, 7.167, 7.115], [1.807, 1.583, 12.79], [5.641, 7.363, 8.68], [8.546, 9.056, 5.514], [6.751, 10.149, 11.115], [4.771, 2.083, 7.41], [7.656, 3.997, 5.819], [1.34, 4.326, 9.865], [1.164, 9.407, 5.676], [3.706, 4.853, 8.01], [9.131, 0.048, 5.916], [4.835, 4.907, 9.179], [3.899, 6.18, 7.074], [8.016, 4.102, 10.442], [9.299, 10.493, 7.546], [7.194, 4.804, 11.682], [5.995, 7.708, 17.966], [1.48, 5.38, 11.066], [9.624, 7.906, 7.633], [9.913, 10.078, 10.897], [3.734, 6.926, 10.508], [10.084, 10.446, 16.292], [8.312, 10.058, 10.583], [0.422, 7.996, 5.267], [2.87, 0.405, 10.601], [6.17, 6.001, 11.089], [5.12, 6.352, 9.874], [3.931, 3.467, 7.178], [6.352, 2.299, 7.278], [4.395, 0.877, 6.367], [0.125, 0.099, 5.21], [2.744, 9.601, 5.417], [10.296, 1.014, 17.522], [1.731, 1.46, 11.15], [9.46, 7.758, 5.997], [10.326, 9.456, 12.33], [7.792, 2.586, 6.624], [8.871, 6.288, 5.777], [6.535, 3.572, 12.564], [3.366, 5.846, 12.813], [4.022, 0.442, 14.631], [8.246, 1.367, 5.634], [0.896, 8.542, 13.156], [8.867, 2.793, 7.835], [8.747, 4.286, 18.03], [2.251, 5.004, 8.708], [7.91, 5.144, 8.159], [2.566, 6.464, 11.58], [3.472, 9.816, 8.189], [0.055, 9.254, 9.662], [5.592, 1.361, 15.788], [4.277, 3.025, 14.888], [1.503, 9.472, 23.787], [0.27, 5.973, 16.668], [3.454, 7.444, 18.107], [8.418, 2.558, 20.105], [5.377, 1.719, 18.086], [6.745, 5.974, 23.79], [3.148, 9.425, 19.992], [0.466, 5.67, 19.684], [1.817, 7.722, 21.97], [9.561, 9.477, 23.738], [9.557, 5.981, 23.745], [8.452, 9.306, 20.045], [0.43, 9.632, 19.458], [5.598, 0.724, 23.359], [4.348, 4.231, 21.777], [8.19, 5.977, 22.268], [5.64, 9.72, 19.448], [4.637, 7.908, 19.683], [4.348, 0.724, 21.772], [7.073, 4.226, 21.974], [7.119, 5.963, 18.623], [7.072, 0.725, 21.974], [3.093, 5.964, 20.137], [4.304, 5.984, 23.735], [8.459, 6.028, 20.169], [0.52, 2.234, 19.672], [5.602, 4.226, 23.362], [4.192, 0.771, 19.492], [7.072, 7.726, 21.977], [4.369, 4.392, 19.696], [1.821, 0.724, 21.97], [9.6, 0.726, 21.784], [9.559, 2.475, 23.739], [6.746, 9.476, 23.79], [1.818, 4.228, 21.965], [2.936, 9.473, 22.254], [4.304, 9.477, 23.727], [9.675, 0.65, 19.625], [2.038, 9.202, 18.042], [0.355, 0.724, 23.365], [9.599, 4.228, 21.785], [5.597, 7.725, 23.363], [3.547, 2.539, 20.186], [0.356, 4.224, 23.366], [0.025, 7.708, 14.226], [0.353, 7.723, 23.368], [9.957, 0.595, 14.84], [1.502, 5.97, 23.788], [8.58, 7.489, 18.037], [1.502, 2.478, 23.781], [3.31, 4.329, 18.072], [0.991, 7.588, 18.43], [7.226, 2.59, 18.275], [2.938, 5.975, 22.257], [8.188, 9.476, 22.266], [4.305, 2.476, 23.726], [10.007, 3.945, 19.736], [6.746, 2.475, 23.786], [6.874, 2.981, 16.297], [5.661, 6.203, 19.962], [8.19, 2.475, 22.265], [9.888, 7.664, 19.668], [2.937, 2.477, 22.252], [6.141, 10.154, 16.541], [2.626, 0.769, 18.17], [9.6, 7.722, 21.784], [0.675, 3.871, 17.711], [1.907, 5.762, 18.157], [7.248, 9.39, 18.043], [4.347, 7.724, 21.774], [6.716, 1.163, 11.662], [3.046, 6.058, 16.024], [4.692, 7.182, 16.312], [3.272, 4.81, 14.48], [7.547, 7.649, 14.914], [5.374, 5.824, 14.485], [8.867, 2.421, 12.947], [1.378, 2.087, 17.599], [6.721, 1.47, 14.207], [1.647, 3.806, 14.076], [2.839, 1.916, 14.375], [1.616, 1.813, 15.73], [6.94, 4.73, 15.204], [8.62, 5.56, 15.89], [9.699, 3.409, 15.613], [8.769, 9.492, 16.526], [0.71, 9.287, 16.463], [6.085, 5.544, 16.815], [6.433, 7.398, 13.391], [6.299, 4.073, 19.136], [9.438, 7.539, 15.879], [2.123, 9.326, 13.914], [0.013, 2.379, 14.165]]}, "structure_after_r2SCAN": {"cell_angstrom": [10.5, 10.5, 29.0], "elements": "O O O O Si Si O Si Si Si Si O O Si O O O O Si O O O Si O O O Si Si O Si Si Si Si O O O O Si O O O Si O Si O O O O Si O O O O O O Si Si O Si O O O O O Si O O O O Si O O Hf O O O O O O O O O O O O O O Hf O Hf O Hf O O Hf O O O O O Hf Hf O Hf O O O O O Hf O Hf Hf Hf O Hf O Hf O Hf O O O O O O Hf Hf Hf O Hf O O O Hf Hf Hf O O O O Hf Hf O O O Zr Zr O O O Ga O O Ga O Zr O O O O O Zr O Zr O Zr", "tags": "11100110101111110100100100100100010101110111101110000011010011101010010111211112112221122211221212112121222222211222121212121112221211212112111211111111111111111111111", "positions_angstrom": [[0.197, 1.078, 10.677], [1.606, 7.828, 11.816], [6.665, 9.053, 12.089], [1.158, 9.436, 7.287], [10.282, 9.322, 8.094], [7.287, 2.124, 12.722], [3.37, 9.112, 16.13], [3.871, 9.848, 6.602], [9.85, 4.671, 16.491], [7.702, 5.45, 6.553], [4.052, 0.143, 9.477], [4.658, 8.376, 14.192], [1.941, 2.919, 10.334], [3.486, 9.48, 14.563], [5.444, 10.008, 10.048], [7.766, 5.77, 12.878], [6.388, 6.367, 6.354], [7.916, 0.798, 18.255], [8.786, 3.986, 8.946], [4.925, 8.612, 6.432], [10.322, 4.238, 9.322], [4.45, 1.598, 8.923], [5.206, 7.167, 7.115], [1.776, 1.595, 12.69], [5.641, 7.363, 8.68], [8.546, 9.056, 5.514], [6.758, 10.242, 11.01], [4.771, 2.083, 7.41], [7.656, 3.997, 5.819], [1.335, 4.342, 9.854], [1.164, 9.407, 5.676], [3.706, 4.853, 8.01], [9.131, 0.048, 5.916], [4.835, 4.908, 9.178], [3.899, 6.18, 7.074], [7.992, 4.117, 10.421], [9.299, 10.493, 7.546], [7.196, 4.849, 11.651], [5.993, 7.767, 17.767], [1.424, 5.425, 11.03], [9.624, 7.906, 7.633], [9.894, 10.163, 10.811], [3.685, 6.952, 10.409], [10.06, 10.552, 16.098], [8.309, 10.186, 10.461], [0.422, 7.996, 5.267], [2.866, 0.408, 10.569], [6.136, 6.036, 11.082], [5.091, 6.365, 9.857], [3.931, 3.467, 7.178], [6.352, 2.299, 7.278], [4.395, 0.877, 6.367], [0.125, 0.099, 5.21], [2.744, 9.601, 5.417], [10.226, 1.138, 17.318], [1.732, 1.481, 11.065], [9.46, 7.758, 5.997], [10.282, 9.581, 12.259], [7.792, 2.586, 6.624], [8.871, 6.288, 5.777], [6.558, 3.637, 12.588], [3.307, 5.986, 12.733], [4.001, 0.526, 14.439], [8.246, 1.367, 5.634], [0.862, 8.621, 13.011], [8.867, 2.793, 7.835], [8.744, 4.343, 17.799], [2.251, 5.004, 8.708], [7.91, 5.144, 8.159], [2.502, 6.546, 11.484], [3.472, 9.816, 8.189], [0.047, 9.242, 9.656], [5.592, 1.401, 15.601], [4.322, 3.078, 14.741], [1.509, 9.541, 23.553], [0.259, 6.053, 16.441], [3.45, 7.524, 17.891], [8.421, 2.638, 19.87], [5.377, 1.772, 17.845], [6.752, 6.043, 23.556], [3.138, 9.495, 19.766], [0.464, 5.758, 19.459], [1.824, 7.79, 21.736], [9.567, 9.546, 23.504], [9.563, 6.05, 23.511], [8.45, 9.37, 19.831], [0.406, 9.71, 19.222], [5.604, 0.793, 23.125], [4.354, 4.3, 21.543], [8.196, 6.046, 22.034], [5.619, 9.784, 19.227], [4.628, 7.968, 19.466], [4.354, 0.793, 21.538], [7.079, 4.295, 21.74], [7.109, 6.019, 18.4], [7.078, 0.794, 21.74], [3.094, 6.04, 19.897], [4.31, 6.053, 23.501], [8.461, 6.071, 19.934], [0.518, 2.32, 19.445], [5.608, 4.294, 23.128], [4.181, 0.84, 19.262], [7.078, 7.795, 21.743], [4.362, 4.457, 19.46], [1.827, 0.793, 21.736], [9.606, 0.794, 21.55], [9.566, 2.544, 23.505], [6.753, 9.545, 23.556], [1.824, 4.297, 21.73], [2.942, 9.542, 22.02], [4.311, 9.546, 23.493], [9.654, 0.728, 19.406], [2.03, 9.28, 17.824], [0.361, 0.792, 23.131], [9.605, 4.297, 21.551], [5.603, 7.794, 23.129], [3.554, 2.607, 19.95], [0.362, 4.293, 23.132], [0.003, 7.746, 14.048], [0.359, 7.792, 23.134], [9.891, 0.69, 14.647], [1.508, 6.039, 23.554], [8.57, 7.555, 17.826], [1.508, 2.546, 23.547], [3.296, 4.398, 17.834], [0.964, 7.671, 18.167], [7.229, 2.659, 18.043], [2.944, 6.044, 22.023], [8.194, 9.545, 22.032], [4.311, 2.545, 23.492], [9.999, 4.037, 19.511], [6.752, 2.544, 23.552], [6.906, 3.021, 16.061], [5.654, 6.256, 19.737], [8.196, 2.544, 22.031], [9.886, 7.739, 19.438], [2.943, 2.546, 22.018], [6.088, 10.163, 16.329], [2.604, 0.843, 17.96], [9.606, 7.791, 21.55], [0.657, 3.96, 17.483], [1.906, 5.846, 17.932], [7.228, 9.458, 17.826], [4.353, 7.793, 21.54], [6.66, 1.279, 11.493], [3.05, 6.164, 15.835], [4.698, 7.294, 16.126], [3.329, 4.882, 14.352], [7.501, 7.742, 14.792], [5.374, 5.897, 14.291], [8.873, 2.434, 12.728], [1.347, 2.165, 17.422], [6.764, 1.395, 14.04], [1.738, 3.82, 13.933], [2.827, 2.029, 14.25], [1.574, 1.853, 15.564], [6.944, 4.788, 15.005], [8.581, 5.66, 15.732], [9.702, 3.546, 15.337], [8.764, 9.578, 16.35], [0.708, 9.423, 16.254], [6.048, 5.593, 16.614], [6.431, 7.484, 13.25], [6.287, 4.121, 18.908], [9.422, 7.617, 15.709], [2.107, 9.382, 13.744], [0.018, 2.428, 13.966]]}, "run_times": ["melt and quench of 2 cells with the learned potential PET-MAD, 64 runs (167 atoms): 3,161 to 8,061 s each on 4 vCPUs (AMD EPYC).", "r²SCAN relaxation, 128 runs (167 atoms): 102 to 1,540 s each on 16 vCPUs (AMD EPYC, Intel Xeon).", "HSE06 single point, 4 runs (167 atoms): 429 to 644 s each on 16 vCPUs (AMD EPYC)."]}